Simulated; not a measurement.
{"formula": "Yb2GeS4", "space_group": "P2_1/m", "property": "refractive index and optical absorption", "method": {"name": "r²SCAN by independent particles, moved to HSE06's gap, without excitons, local fields, phonons or spin–orbit coupling", "program": "dft"}, "notes": ["Coordinates of k are in the reciprocal axes of the conventional cell.", "The remaining notes are on the crystal's structure and ground state.", "A real form can lie above another if it is made at high pressure or temperature. DFT can also misrank two forms, as r²SCAN puts rutile above anatase, and hcp Co above bcc.", "r²SCAN binds trivalent Yb too weakly, by about 0.6 eV for each Yb atom beyond its usual error, and divalent YbCl₂ by 0.4, in our tests against measurement.", "r²SCAN puts ytterbium's filled 4f states too high, so the real gap may be much wider than r²SCAN's."], "caution": "Some of these results are doubtful; see the notes after them.", "values": {"refractive_index_at_589_nm": null, "onset_of_direct_absorption_at_1_per_μm_eV": null}, "structure": {"cell": {"a": 6.497, "b": 6.621, "c": 7.613, "beta": 107.28}, "sites": [["Yb", "2e", 0.2215, 0.25, 0.0563], ["Yb", "2e", 0.2389, 0.25, 0.5584], ["Ge", "2e", 0.7528, 0.25, 0.1905], ["S", "2e", 0.5626, 0.25, 0.3871], ["S", "2e", 0.5646, 0.25, 0.897], ["S", "4f", 0.0088, 0.0023, 0.7487]], "relaxed_in": "r²SCAN", "starting_structure": "a calculated one from the Materials Project"}, "ground_state": {"method": "r²SCAN", "program": "dft", "energy_above_hull_meV_per_atom": 112, "magnetic_order": "none"}, "notes_on_the_results": {"notes": ["The unshifted direct gap is under 0.15 eV. The dipoles grow as one over that gap, and a shift doesn't shrink them, so the absorption near the edge can be far too high. So none of the figures in these notes is given as a value.", "Optical spectrum by independent particles, in the DFT code with r²SCAN, without excitons, local fields, phonons or spin–orbit coupling. Every transition is moved up by 1.73 eV, which makes the least direct gap 1.84 eV, as in HSE06. The band gap in HSE06 is 1.82 eV, and without phonons nothing is absorbed between the two.", "The transition across r²SCAN's least direct gap, at the zone-boundary point k = (0.5, 0, 0), is weak: its Kane energy 2|p|²/m is 0.02 eV, as a mean over polarisations. That is summed over the 13 transitions within about 0.03 eV of the lowest. No transition at that point up to 3.0 eV higher has a mean Kane energy of 1 eV.", "Averaged over polarisations, absorption reaches 1 per μm (10⁴ cm⁻¹) at 1.87 eV, which is 0.05 eV above the band gap of 1.82 eV, and 10 per μm at 2.02 eV. At 589 nm (2.10 eV) it is 17 per μm.", "The polarisations' onsets lie close together: their spread, from where one reaches 1 per μm to where all do, is 0.03 eV.", "Up to 9 eV, the mean ε₂ has 5 peaks, of which the lowest in energy and the most prominent are 9.1 at 2.3 eV, 2.3 at 3.8 eV, 8.8 at 7.3 eV and 11 at 8.5 eV.", "With the ions held, the mean permittivity is 7.06 in the static limit, for a long-wave index of 2.66 and a birefringence of 0.304. At 589 nm the mean refractive index is 3.70 (3.31 along b, 3.45 nearly perpendicular to the bc plane and 4.27 at 6° from c), with a birefringence of 0.958. That photon's energy lies above the direct gap, so the index there is the real part of a complex one, and can change fast with the wavelength. The mean index doesn't rise from 656 nm to 486, where it is 3.48 and 2.25, so it has no Abbe number.", "Sunlight (AM1.5G) offers 19.1 mA/cm² above the band gap of 1.82 eV, of which a film 500 nm thick on a mirror, with no reflection at its front, absorbs 17.8. With only the radiative loss of a perfect absorber with that gap, the film's efficiency would be 24.9%.", "The shift exceeds the gap that it corrects, so the strength of the absorption near the edge is uncertain. r²SCAN misplaces the f levels of Yb, so the transitions from or to them are unreliable.", "The remaining notes are on the crystal's structure and ground state.", "Another structure of this formula, one built by analogy with a form of Ca₂GeS₄, in space group Pnma, lies 103 meV per atom below the crystal."], "on_the_method": {"known_error": "Our tests don't cover a spectrum that fails its checks."}}, "run_times": {"this_property": ["HSE06 single point with band energies (14 atoms, 48 k-points, bands at 5 k-points): 6.1 min on 16 vCPUs (AMD EPYC).", "r²SCAN single point with independent-particle optics, 2 runs (14 atoms, 120 k-points): 73 s (1 k-point for the optics, 38 empty bands) and 23 min (79 empty bands) on 4 vCPUs (AMD EPYC).", "Together these used 3.3 vCPU-hours."]}}